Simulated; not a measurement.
{"formula": "Sr2SnS4", "space_group": "P2_1/m", "property": "effective masses", "method": {"name": "r²SCAN+rVV10 without spin–orbit coupling or phonons, as the bare bands' conductivity masses, averaged over each edge's carriers at 300 K", "program": "The DFT code and BoltzTraP2 26.3.1", "known_error": "In our tests against HSE06 with spin–orbit coupling, r²SCAN's mean masses were 8% off for the electrons of 12 semiconductors and 13% off for the holes of nine, which were mostly too light."}, "notes": ["A carrier's mass is the harmonic mean over directions.", "The distance to the next band is the least at one k-point, among the states within 0.1 eV of the edge.", "The remaining notes are on the crystal's structure and ground state.", "The gap in r²SCAN+rVV10 is typically 20 to 30% too narrow, by our tests."], "caution": "The crystal's structure or ground state is in some doubt; see the notes after the results.", "values": {"electron_mass_mₑ": 0.55, "electron_masses_by_direction_mₑ": {"along b": 0.42, "at 4° from c": 0.49, "at 4° from the normal to the bc plane": 0.99}, "electron_density_of_states_mass_mₑ": 0.53, "effective_density_of_conduction_states_at_300_K_per_cm3": 9.6e+18, "conduction_bottom_at": "Γ", "distance_to_the_next_conduction_band_eV": 0.25, "hole_mass_mₑ": 0.81, "hole_masses_by_direction_mₑ": {"along b": 0.31, "at 5° from the normal to the bc plane": 3.1, "at 5° from c": 5.2}, "hole_density_of_states_mass_mₑ": 1.5, "effective_density_of_valence_states_at_300_K_per_cm3": 4.4e+19, "valence_top_at": "Γ", "distance_to_the_next_valence_band_eV": 0.17}, "structure": {"cell": {"a": 6.954, "b": 6.863, "c": 8.199, "beta": 107.72}, "sites": [["Sr", "2e", 0.2196, 0.25, 0.057], ["Sr", "2e", 0.2487, 0.25, 0.56], ["Sn", "2e", 0.7584, 0.25, 0.1932], ["S", "2e", 0.5654, 0.25, 0.3858], ["S", "2e", 0.5648, 0.25, 0.9003], ["S", "4f", 0.0013, 0.0097, 0.7444]], "relaxed_in": "r²SCAN+rVV10", "starting_structure": "a calculated one from the Alexandria database"}, "ground_state": {"method": "r²SCAN+rVV10", "program": "dft", "energy_above_hull_meV_per_atom": 54, "magnetic_order": "none"}, "notes_on_the_results": {"notes": ["The remaining notes are on the crystal's structure and ground state.", "Another structure of this formula, a measured one (COD 1536641) in space group Ama2, lies 34 meV per atom below the crystal."]}, "run_times": {"this_property": ["r²SCAN+rVV10 single point with band energies, 6 runs (14 atoms, 24 k-points): from 5 s (bands at 48 k-points) to 28 s (bands at 256 k-points) on 16 vCPUs, summing to 1.8 min.", "BoltzTraP2, band interpolation and Boltzmann transport (14 atoms, 6 bands, 698 irreducible k-points): 28 s on 4 vCPUs (AMD EPYC).", "Together these used 30 vCPU-minutes."]}}